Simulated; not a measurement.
{"formula": "YBiO4", "space_group": "C2/c", "property": "dielectric response", "method": {"name": "r²SCAN perturbation theory, at 0 K", "program": "dft", "known_error": "In our tests of r²SCAN on salts of Pb or Bi, without spin–orbit coupling, the static permittivity was typically 17% from the measured one and up to 68% (12 crystals), and no electronic permittivity under 10 was compared with a measurement."}, "notes": ["The indices and the reflectance, at normal incidence, hold well below the gap and above the vibrations, and the polarisability is by Clausius and Mossotti's relation. A single permittivity is a mean over directions, and the single index and the reflectance follow from the mean electronic permittivity. The principal indices are listed lowest first, and the birefringence is their spread.", "Tensors have x along a and y in the plane of a and b, and a Born tensor is that of the atom at its site's listed position, with a row for each direction of the field. An element's sites are numbered in the structure's order.", "The listed frequencies are harmonic, at Γ and transverse, with each degenerate set given once. Stability away from Γ wasn't calculated.", "The remaining notes are on the crystal's structure and ground state.", "The gap in r²SCAN is typically 20 to 30% too narrow, by our tests."], "caution": "Some of these results are doubtful; see the notes after them.", "structure": {"cell": {"a": 7.219, "b": 11.115, "c": 5.237, "beta": 131.11}, "sites": [["Y", "4e", 0, 0.1352, 0.25], ["Bi", "4e", 0, 0.6035, 0.25], ["O", "8f", 0.1757, 0.2823, 0.6693], ["O", "8f", 0.2467, 0.472, 0.2342]], "relaxed_in": "r²SCAN", "starting_structure": "a calculated one from the Open Quantum Materials Database"}, "values": {"static_permittivity": 19.1, "electronic_permittivity": 5.34, "ionic_permittivity": 13.7, "refractive_index": 2.31, "principal_refractive_indices": [2.232, 2.277, 2.423], "birefringence": 0.191, "reflectance_below_the_gap": 0.157, "electronic_polarisability_Å3_per_formula_unit": 11.2, "static_permittivity_tensor": [[21.9, 0, -2.8], [0, 15.5, 0], [-2.8, 0, 19.7]], "electronic_permittivity_tensor": [[5.61, 0, -0.41], [0, 5.18, 0], [-0.41, 0, 5.25]], "born_charges_e": [{"site": "Y", "mean": 4.1, "tensor": [[4.36, 0, 0.06], [0, 3.71, 0], [0.56, 0, 4.23]]}, {"site": "Bi", "mean": 4.79, "tensor": [[4.83, 0, -0.4], [0, 5.09, 0], [-1.01, 0, 4.45]]}, {"site": "O1", "mean": -2.18, "tensor": [[-2.56, 0.17, 0.14], [0.37, -2.25, -0.48], [0.07, -0.28, -1.74]]}, {"site": "O2", "mean": -2.26, "tensor": [[-2.03, 0.19, 0.03], [0.2, -2.14, -0.05], [0.16, -0.15, -2.6]]}], "infrared_active_frequencies_cm-1": [128, 136, 150, 204, 221, 221, 256, 357, 369, 370, 482, 523, 571, 574, 610], "permittivity_that_each_adds": [2.46, 0.27, 2.98, 0.72, 1.32, 1.76, 0.48, 0.93, 1.23, 0.35, 0.69, 0.0, 0.07, 0.35, 0.07], "other_optical_frequencies_cm-1": [96, 104, 140, 186, 199, 209, 216, 290, 296, 298, 349, 381, 436, 454, 553, 601, 628, 641], "highest_polar_longitudinal_frequency_cm-1": 651}, "ground_state": {"method": "r²SCAN", "program": "dft", "energy_above_hull_meV_per_atom": 0, "magnetic_order": "none"}, "notes_on_the_results": {"notes": ["Of the 13.7 that the ions add to the mean permittivity, 2.98 comes from the vibration at 150 cm⁻¹ (kinetic energy 68% O and 25% Y), 2.46 from that at 128 cm⁻¹ (74% O and 20% Bi) and 1.76 from that at 221 cm⁻¹ (41% Y, 37% O and 21% Bi). The polar vibrations' mean frequency, weighted by what each adds and taken over inverse squares, is 183 cm⁻¹.", "The lowest optical vibration's kinetic energy is 70% Bi, 17% Y and 14% O, and the highest one's 98% O.", "With so narrow a gap the electronic permittivity can be far off.", "The structure's symmetry forbids piezoelectricity."]}, "run_times": {"this_property": ["r²SCAN DFPT Γ-point phonons, permittivity and Born charges with their ground state (12 atoms, 144 k-points, 288-point k-mesh for the field's response in a reduced basis): 3.6 min on 16 vCPUs (AMD EPYC)."]}}